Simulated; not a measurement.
{"formula": "La2Y2Ag", "space_group": "I4/mmm", "property": "optical response and colour of a metal", "method": {"name": "r²SCAN", "program": "dft", "known_error": "In our tests on 21 metals, its reflectance near 633 nm missed the measured one by 4 percentage points in the median, but by 19 to 28 in copper, TiN and AuAl₂, and in an earlier test by 38 in VN."}, "notes": ["The spectrum is that of independent particles, without local fields or spin–orbit coupling. The free electrons' damping isn't calculated, but taken as 0.1 eV. The transitions between bands are smeared by 0.1 eV, and their lifetimes, which would smooth peaks and dips, are left out.", "A reflectance is a flat surface's at normal incidence, and the colour is that of its mirror reflection in daylight. They and ε are means over polarisations. The film is free-standing and has that mean ε, and the sunlight is AM1.5G. The sphere is far smaller than the wavelength, and a value for a range is a mean over photon energy. The dip is the lowest clear local minimum from 390 to 750 nm, and its place is only rough.", "r²SCAN puts the filled d bands of Ag too high, so any transitions from them begin too low, in a true metal by some tenths of an eV. These are the figures of the magnetic order that is given, and can change much with that order. The plasma energy and colour can be far off if the moments are false. r²SCAN misplaces the f levels of La, so the transitions from or to them are unreliable.", "The lowest plasmon is taken as the first energy at which ε₁ rises through zero with an ε₂ under 2, or under 5 if that zero is sharp. The strongest peak of energy loss can lie far higher. Over 8 eV ε₁ often grazes zero, so the plasmon can be many eV wide, and another zero could have counted. Its energy hasn't been tested against measurement.", "The remaining notes are on the crystal's structure and ground state.", "r²SCAN can give a metal moments that are too large, or that the real one lacks, and can choose the wrong order."], "structure": {"cell": {"a": 3.692, "c": 22.902}, "sites": [["La", "4e", 0, 0, 0.1918], ["Y", "4e", 0, 0, 0.4227], ["Ag", "2a", 0, 0, 0]], "relaxed_in": "r²SCAN", "starting_structure": "a calculated one from the Alexandria database"}, "values": {"unscreened_plasma_energy_of_free_electrons_eV": 3.56, "least_unscreened_plasma_energy_over_polarisations_eV": 2.33, "polarisation_of_plasmon_and_onset": "across c", "lowest_plasmon_eV": 10.89, "interband_onset_eV": null, "reflectance_percent": {"450 nm": 64, "550 nm": 58, "633 nm": 58, "650 nm": 58}, "permittivity_at_633_nm": {"ε1": -3.8, "ε2": 20}, "dip_in_reflectance": {"wavelength_nm": 580, "reflectance_percent": 57}, "interband_ε2": {"0.5 eV": 45, "0.75 eV": 34, "1 eV": 31, "1.25 eV": 31, "1.5 eV": 29, "2 eV": 19, "3 eV": 8.5, "5 eV": 4.0}, "plasmonic_quality_−ε1/ε2_at_633_nm": 0.19, "colour_CIELAB": {"L*": 81, "a*": -1, "b*": -4, "C*": 4}, "sunlight_absorbed_by_an_opaque_piece_percent": 39, "daylight_through_a_10_nm_film_percent": 22, "width_of_hyperbolic_range_eV": 0.0, "absorption_of_a_small_sphere_in_water_um2_per_um3": {"400 to 700 nm": 18, "700 to 1350 nm": 4.9}, "mean_interband_ε2_from_800_to_2500_nm": 33}, "ground_state": {"method": "r²SCAN", "program": "dft", "energy_above_hull_meV_per_atom": 11, "magnetic_order": "ferromagnetic"}, "notes_on_the_results": {"notes": ["The free electrons' plasma energy is 3.56 eV (4.0 across c and 2.3 along c). The plasmon is given for light polarised across c, where the crystal conducts best. That polarisation's ε₁ first rises through zero at 1.03 eV, but with an ε₂ of 31 that is too damped to count as a plasmon. The lowest zero that is sharp, or has little loss, is the plasmon at 10.89 eV.", "For light polarised across c, the ε₂ of the transitions between bands is already over 1 at 0.3 eV, the lowest energy that is looked at, so no onset is given. A clear window, in which it stays under 1 just above the plasmon, is looked for only where the plasmon lies under 5 eV.", "The absorption of a small sphere of it in water has no strong, clear peak between 0.5 and 5 eV, but rises to 127 μm² per μm³ by 5 eV. The sphere's plasmon needs ε₁ near −3.5 and a small ε₂.", "From 1.18 eV to 1.72 eV, ε₁ is negative for one polarisation and positive for another, and that is the widest of several such stretches. But to count as hyperbolic it has to be larger in size than ε₂ in both, and no such range is 0.05 eV wide. Within that stretch it comes nearest at 1.39 eV, where ε is −5.0 + 32i across c and 5.2 + 33i along c."]}, "run_times": {"this_property": ["r²SCAN single point with independent-particle optics (5 atoms, 800 k-points, 400-point k-mesh for the optics, 112 bands, k·p interpolation between the k-points, spin-polarised): 80 s on 4 vCPUs (AMD EPYC)."]}}